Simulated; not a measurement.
{"formula": "CaC4O4", "space_group": "I4_1/amd", "property": "dielectric response", "method": {"name": "r²SCAN perturbation theory, at 0 K", "program": "dft", "known_error": "In our tests against measurements, in r²SCAN, electronic permittivities of main-group and closed-shell compounds were typically 4% too high (65 crystals), and static ones under 20 were 4% off (85, mostly measured at room temperature)."}, "notes": ["The indices and the reflectance, at normal incidence, hold well below the gap and above the vibrations, and the polarisability is by Clausius and Mossotti's relation. A single permittivity is a mean over directions, and the single index and the reflectance follow from the mean electronic permittivity. The principal indices are listed lowest first, and the birefringence is their spread.", "Tensors have x along a and y in the plane of a and b, and a Born tensor is that of the atom at its site's listed position, with a row for each direction of the field. An element's sites are numbered in the structure's order.", "The listed frequencies are harmonic, at Γ and transverse, with each degenerate set given once. Stability away from Γ wasn't calculated.", "The remaining notes are on the crystal's structure and ground state.", "The gap in r²SCAN is typically 20 to 30% too narrow, by our tests."], "structure": {"origin_choice": 2, "cell": {"a": 6.9, "c": 10.211}, "sites": [["Ca", "4a", 0, 0.75, 0.125], ["C", "8e", 0, 0.25, 0.1749], ["C", "8e", 0, 0.25, 0.3159], ["O", "16h", 0, 0.0901, 0.1162]], "relaxed_in": "r²SCAN", "starting_structure": "a calculated one from the Materials Project"}, "values": {"static_permittivity": 7.05, "electronic_permittivity": 2.8, "ionic_permittivity": 4.25, "refractive_index": 1.67, "principal_refractive_indices": [1.545, 1.545, 1.901], "birefringence": 0.355, "reflectance_below_the_gap": 0.063, "electronic_polarisability_Å3_per_formula_unit": 10.9, "static_permittivity_tensor": [[4.69, 0, 0], [0, 4.69, 0], [0, 0, 11.8]], "electronic_permittivity_tensor": [[2.39, 0, 0], [0, 2.39, 0], [0, 0, 3.61]], "born_charges_e": [{"site": "Ca", "mean": 2.74, "tensor": [[2.7, 0, 0], [0, 2.7, 0], [0, 0, 2.83]]}, {"site": "C1", "mean": 2.06, "tensor": [[0.56, 0, 0], [0, 2.74, 0], [0, 0, 2.87]]}, {"site": "C2", "mean": -0.33, "tensor": [[-0.07, 0, 0], [0, -0.13, 0], [0, 0, -0.79]]}, {"site": "O", "mean": -1.55, "tensor": [[-0.65, 0, 0], [0, -2.25, -0.65], [0, -0.61, -1.75]]}], "infrared_active_frequencies_cm-1": [98, 134, 135, 238, 285, 612, 694, 766, 1072, 1410, 1590], "permittivity_that_each_adds": [0.0, 2.53, 0.38, 0.29, 0.71, 0.0, 0.06, 0.02, 0.0, 0.13, 0.13], "other_optical_frequencies_cm-1": [61, 82, 84, 92, 124, 131, 150, 171, 180, 246, 288, 386, 397, 620, 698, 774, 889, 891, 1077, 1408, 1434, 1436, 1617, 2278, 2279], "highest_polar_longitudinal_frequency_cm-1": 1655}, "ground_state": {"method": "r²SCAN", "program": "dft", "energy_above_hull_meV_per_atom": 352, "magnetic_order": "none"}, "notes_on_the_results": {"notes": ["Of the 4.25 that the ions add to the mean permittivity, 2.53 comes from the vibration at 134 cm⁻¹ (kinetic energy 73% Ca and 17% O), 0.71 from that at 285 cm⁻¹ (38% C, 36% Ca and 26% O) and 0.38 from that at 135 cm⁻¹ (64% O and 27% C). The polar vibrations' mean frequency, weighted by what each adds and taken over inverse squares, is 156 cm⁻¹.", "The lowest optical vibration's kinetic energy is 63% O and 28% Ca, and the highest one's 100% C.", "The structure's symmetry forbids piezoelectricity."]}, "run_times": {"this_property": ["r²SCAN DFPT Γ-point phonons, permittivity and Born charges with their ground state (18 atoms, 75 k-points, further k-points of its own for the field's response): 27 s on 16 vCPUs (AMD EPYC)."]}}